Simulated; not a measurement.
{"formula": "Sr3WO6", "space_group": "Cc", "property": "band gap under pressure", "method": {"name": "r²SCAN, from cells of slightly less and more volume with the shape and atoms relaxed, at 0 K", "program": "dft", "known_error": "In our tests of r²SCAN on nine mostly stiff crystals without moments, the gap's dE/d ln V was on average 1.0 eV from the measured one and its dE/dP 7 meV per GPa, though a soft crystal's error per GPa can be many times that."}, "notes": ["The slopes leave out spin–orbit coupling, which can change them.", "The remaining notes are on the crystal's structure and ground state.", "In a wide-gap oxide of Ti, V, Nb, Ta, Mo or W, the gap in r²SCAN is typically 0 to 15% below the measured edge of absorption, by our tests."], "caution": "Some of these results are doubtful; see the notes after them.", "values": {"gap_slope_with_pressure_meV_per_GPa": 14.3, "gap_slope_with_log_volume_eV": -1.55, "least_direct_gap_slope_with_log_volume_eV": -1.56, "hydrostatic_bulk_modulus_GPa": 108}, "structure": {"cell": {"a": 10.074, "b": 17.693, "c": 10.182, "beta": 108.66}, "sites": [["Sr", "4a", 0, 0.0674, 0], ["Sr", "4a", 0.0606, 0.259, 0.8729], ["Sr", "4a", 0.0664, 0.1046, 0.3821], ["Sr", "4a", 0.1001, 0.4251, 0.4006], ["Sr", "4a", 0.3269, 0.4051, 0.124], ["Sr", "4a", 0.335, 0.2645, 0.6063], ["Sr", "4a", 0.3382, 0.0918, 0.1838], ["Sr", "4a", 0.4192, 0.223, 0.9697], ["Sr", "4a", 0.4344, 0.0756, 0.5438], ["W", "4a", 0.2027, 0.0846, 0.7504], ["W", "4a", 0.2052, 0.4179, 0.7557], ["W", "4a", 0.2107, 0.2542, 0.2606], ["O", "4a", 0.0429, 0.382, 0.6104], ["O", "4a", 0.049, 0.0235, 0.7591], ["O", "4a", 0.0768, 0.156, 0.6282], ["O", "4a", 0.0905, 0.4148, 0.8762], ["O", "4a", 0.0923, 0.1701, 0.1723], ["O", "4a", 0.1028, 0.3165, 0.1215], ["O", "4a", 0.1184, 0.2708, 0.393], ["O", "4a", 0.1503, 0.4805, 0.1982], ["O", "4a", 0.2006, 0.137, 0.9156], ["O", "4a", 0.2052, 0.0276, 0.5826], ["O", "4a", 0.2728, 0.316, 0.8165], ["O", "4a", 0.3098, 0.4119, 0.6287], ["O", "4a", 0.3197, 0.1755, 0.3923], ["O", "4a", 0.3421, 0.333, 0.3598], ["O", "4a", 0.3403, 0.0122, 0.8515], ["O", "4a", 0.3435, 0.2375, 0.1661], ["O", "4a", 0.3542, 0.4579, 0.9083], ["O", "4a", 0.3646, 0.1434, 0.7425]], "relaxed_in": "r²SCAN", "starting_structure": "a calculated one from the Materials Project"}, "ground_state": {"method": "r²SCAN", "program": "dft", "energy_above_hull_meV_per_atom": 0, "band_gap_eV": 3.53, "band_gap_with_spin_orbit_eV": 3.48, "magnetic_order": "none"}, "notes_on_the_results": {"notes": ["With 2% less and more volume (steps of 0.02 in ln V), and the shape and atoms relaxed, the pressure changes by +2.27 and −2.06 GPa, which is a bulk modulus of 108 GPa. Each 1% of volume changes a by 0.30%, b by 0.36% and c by 0.31%, and the angles too.", "The r²SCAN gap changes by +31 meV when squeezed and by −31 meV when stretched, so dE/d ln V is −1.55 eV and dE/dP is 14.3 meV per GPa.", "The least direct gap changes by +31 meV when squeezed and by −31 meV when stretched, so its dE/d ln V is −1.56 eV and its dE/dP is 14.5 meV per GPa.", "Its elastic constants didn't settle whether the structure is mechanically stable, and these results are for it with its symmetry kept."]}, "run_times": {"this_property": ["r²SCAN relaxation in a fixed cell, 7 runs (60 atoms, 60 k-points): from 1.9 min (3 steps) to 3.6 min (5 steps) on 16 vCPUs (AMD EPYC), summing to 19 min.", "r²SCAN single point with band energies, 3 runs (60 atoms, 18 k-points, bands at 47 k-points): 83 to 99 s each on 16 vCPUs (AMD EPYC), summing to 4.6 min.", "Together these used 6.4 vCPU-hours."]}}